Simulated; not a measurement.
{"formula": "Li2MoO3(TeO3)", "space_group": "P2_1/c", "property": "relaxed structure and ground state", "method": {"name": "PBE", "program": "VASP 6.6.1", "in_general": "The crystal is relaxed with density functional theory in VASP, a plane-wave PAW code, using PBE, a GGA functional, with spin. DFT starts from a learned potential's guess (PET-MAD or PET-OMat) where that lies near the starting structure, and from the starting structure too where the guess goes far. A few collinear magnetic orders are tried wherever a moment survives, and the relaxation keeps the starting symmetry unless such an order lowers it. All this is at 0 K, for perfectly ordered crystals, without zero-point energy, spin–orbit coupling, a Hubbard U or long-range dispersion forces. VASP gives the energies, forces and stresses, and our own optimiser moves the atoms and the cell, with the stress corrected for the finite cutoff."}, "structure": {"cell": {"a": 5.417, "b": 13.373, "c": 8.535, "beta": 124.64}, "sites": [["Li", "4e", 0.034, 0.064, 0.2373], ["Li", "4e", 0.2662, 0.1436, 0.0223], ["Mo", "4e", 0.4751, 0.0914, 0.7542], ["Te", "4e", 0.1802, 0.7119, 0.9301], ["O", "4e", 0.1655, 0.0581, 0.765], ["O", "4e", 0.191, 0.6923, 0.7044], ["O", "4e", 0.2264, 0.2507, 0.6956], ["O", "4e", 0.3044, 0.0179, 0.1638], ["O", "4e", 0.3149, 0.0928, 0.509], ["O", "4e", 0.3268, 0.6528, 0.4591]], "relaxed_in": "PBE", "starting_structure": "a measured one from the Crystallography Open Database", "before_relaxation": {"space_group": "P2_1/c", "cell": {"a": 5.383, "b": 13.003, "c": 8.454, "beta": 124.62}, "sites": [["Li", "4e", 0.0323, 0.07, 0.2329], ["Li", "4e", 0.2581, 0.1476, 0.0164], ["Mo", "4e", 0.4702, 0.0897, 0.7528], ["Te", "4e", 0.1861, 0.7078, 0.9346], ["O", "4e", 0.1642, 0.0534, 0.7641], ["O", "4e", 0.1935, 0.6919, 0.7115], ["O", "4e", 0.2164, 0.2489, 0.6916], ["O", "4e", 0.3038, 0.0197, 0.1633], ["O", "4e", 0.3102, 0.0909, 0.5079], ["O", "4e", 0.3346, 0.6559, 0.4671]]}}, "values": {"volume_Å3_per_atom": 12.72, "density_g_per_cm3": 4.35, "formation_energy_eV_per_atom": -1.808, "band_gap_eV": 2.98, "least_direct_gap_eV": 3.06, "magnetic_order": "none"}, "measured": ["Measured at 293 K: a = 5.383 Å, b = 13.003 Å, c = 8.454 Å and β = 124.62° (Nguyen and Halasyamani, Inorganic Chemistry, 2012; COD 4330275). The relaxed volume is 4.5% larger. In the measured cell, the relaxed fractional coordinates put every atom within 0.09 Å of its measured place."], "notes_on_the_results": {"notes": ["Relaxed Li₂MoO₃(TeO₃): space group P2_1/c, 40 atoms in the primitive cell, 12.72 Å³ per atom, 4.35 g/cm³", "Neighbours: Li1 has 5 O (4 at 1.95 to 2.08 and 1 at 2.79 Å) [1 more O at 3.02 Å]. Li2 has 5 O at 2.01 to 2.25 Å. Mo has 6 O (3 at 1.75 to 1.79 and 3 at 2.12 to 2.42 Å) [MoO₆ octahedron, uneven bonds, angles 75 to 104°]. Te has 3 O (1 at 1.89, 1 at 1.93 and 1 at 1.98 Å) [TeO₃ trigonal pyramid]. O1 has 1 Mo at 1.79 Å and 2 Li at 1.95 and 2.25 Å. O2 has 1 Te at 1.98 Å, 1 Mo at 2.12 Å and 1 Li at 2.20 Å. O3 has 1 Te at 1.89 Å, 2 Li at 2.14 and 2.79 Å and 1 Mo at 2.42 Å. O4 has 1 Mo at 1.76 Å and 2 Li at 1.99 and 2.01 Å. O5 has 1 Mo at 1.75 Å and 1 Li at 1.96 Å. O6 has 1 Te at 1.93 Å, 2 Li at 2.08 and 2.12 Å and 1 Mo at 2.20 Å. The shortest Li–Li distance is 2.95 Å and Li–Mo 3.15 Å.", "Formation energy: −1.808 eV per atom, from bcc Li (space group Im-3m), bcc Mo (space group Im-3m), trigonal Te (space group P3_121) and O₂ molecules.", "Magnetism: no moments survive from a start with parallel spins.", "Band gap (PBE): 2.98 eV, indirect, from Γ to a point near k = (0.05, 0, −0.49). The least direct gap is 3.06 eV, at Γ. Here k is in the reciprocal axes of the conventional cell."]}, "run_times": {"this_calculation": ["The learned potential PET-MAD, first guess at the structure, which DFT may not use (40 atoms): 56 s on 4 vCPUs (AMD EPYC).", "VASP, PBE single point, 2 runs (40 atoms): 2.5 min (12 k-points, spin-polarised, light settings) and 4.2 min (48 k-points) on 32 vCPUs (AMD EPYC).", "The learned potential PET-OMat, finite-difference Hessian to precondition DFT's relaxation (40 atoms): 15 s on 4 vCPUs (Intel Xeon).", "VASP, PBE relaxation (40 atoms, 12 k-points, 4 steps): 4.6 min on 32 vCPUs (AMD EPYC).", "VASP, PBE single point with band energies (40 atoms, 20 k-points, bands at 121 k-points): 18 min on 32 vCPUs (AMD EPYC).", "Together these used 16 vCPU-hours."]}}